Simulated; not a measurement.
{"formula": "Ni3RuAl4", "space_group": "P4/mmm", "property": "Bader charges", "method": {"name": "r²SCAN, with Bader's analysis of the density", "program": "our DFT code", "known_error": "In our tests on over 100 crystals, our DFT code's and VASP's mean charges of an element differed by 0.01 e in the median, and by about 0.3 e at most, in perchlorates, where our DFT code's match a calculation with all the electrons."}, "notes": ["Sites are numbered by element in the order of the structure's list, and are given only where an element's atoms differ by 0.05 e or more.", "A Bader charge is not an oxidation state: in a salt it's usually smaller, and in an alloy it also counts how the atoms share the space.", "Our own script averages the atoms' charges, and gives any maximum of the density on a bond between two like atoms of a non-metal or metalloid to those atoms.", "Electrons between the atoms, as in an electride, count as an atom's unless the density has a maximum there."], "values": {"mean_charges_e": {"Ni": -1.69, "Ru": -2.54, "Al": 1.9}, "charges_of_unlike_sites_e": {"Ni1": -1.76, "Ni2": -1.65, "Al1": 1.8, "Al2": 2.0}, "mean_basin_volumes_Å3": {"Ni": 17.4, "Ru": 22.4, "Al": 5.7}}, "structure": {"cell": {"a": 2.959, "c": 11.138}, "sites": [["Ni", "1a", 0, 0, 0], ["Ni", "2g", 0, 0, 0.2422], ["Ru", "1b", 0, 0, 0.5], ["Al", "2h", 0.5, 0.5, 0.1228], ["Al", "2h", 0.5, 0.5, 0.3724]], "relaxed_in": "r²SCAN", "starting_structure": "a calculated one from the Alexandria database"}, "ground_state": {"method": "r²SCAN", "program": "our DFT code", "energy_above_hull_meV_per_atom": 32, "magnetic_order": "none"}, "run_times": {"this_property": ["Our DFT code, r²SCAN single point with Bader charges (8 atoms, 864 k-points): 25 s on 4 vCPUs (AMD EPYC)."]}}